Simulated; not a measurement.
{"formula": "Y2Mn2O7", "space_group": "Fd-3m", "property": "relaxed structure and formation energy", "method": {"name": "r²SCAN+U (U = 1.7 eV on Mn)", "program": "dft", "known_error": "On oxides and halides with a U in our tests, it missed measured formation enthalpies by 0.03 eV per atom and volumes by 1% on average. Its competing phases and elements may have used any of our builds. Put on one zero, their energies agreed within 0.13 meV per atom in nine of ten, but about one magnetic run in fifty ended in another state."}, "notes": ["A learned potential took the relaxation's first steps, and DFT finished it. No distortion of lower symmetry was looked for, except any that an order of spins or orbitals brings, so the crystal may be unstable against one.", "The hull is built from a list of measured and predicted phases of these elements, in the same method. Most of those were relaxed by a learned potential and then loosely by DFT, which in a few left the potential's cell as it was.", "The energies of the metals with a U, and of O₂, F₂ and Cl₂, each have a shift that is fitted to measured formation enthalpies.", "A label such as O1 counts that element's sites, in the structure's order.", "The formation energy is relative to hcp Y (ferromagnetic in r²SCAN, unlike the real metal; the moments lower that metal by about 40 meV per Y atom), Mn's fitted energy and O₂'s fitted energy.", "Our list of phases has no other structure of this formula, so none was compared.", "In our tests on oxides, the gap in r²SCAN with a U missed measured ones by 0.5 eV on average, and was about as often too wide as too narrow.", "r²SCAN+U can choose the wrong magnetic order, or give one to a crystal that really has none."], "structure": {"origin_choice": 2, "cell": {"a": 9.915}, "sites": [["Y", "16c", 0, 0, 0], ["Mn", "16d", 0.5, 0.5, 0.5], ["O", "8a", 0.125, 0.125, 0.125], ["O", "48f", 0.4218, 0.125, 0.125]], "relaxed_in": "r²SCAN+U (U = 1.7 eV on Mn)", "before_relaxation": {"source": "a measured one from the Crystallography Open Database", "space_group": "Fd-3m", "origin_choice": 2, "cell": {"a": 9.91}, "sites": [["Y", "16c", 0, 0, 0], ["Mn", "16d", 0.5, 0.5, 0.5], ["O", "8a", 0.125, 0.125, 0.125], ["O", "48f", 0.4221, 0.125, 0.125]]}}, "values": {"formation_energy_eV_per_atom": -2.906, "energy_above_hull_meV_per_atom": 0, "band_gap_eV": 1.69, "gap_is_direct": false, "least_direct_gap_eV": 1.79, "density_g_per_cm3": 5.45, "volume_Å3_per_atom": 11.07, "magnetic_order": "ferromagnetic", "kind_of_order_is_decided_in_this_method": true, "net_moment_μB_per_formula_unit": 6.0, "dimensions_of_bonding": 3, "is_polar": false, "nearest_neighbours_Å": {"Mn–O": 1.92, "Y–O": 2.15}, "neighbours": {"Y": "8 O (2 at 2.15 and 6 at 2.44 Å, the nearest two 180° apart)", "Mn": "6 O at 1.92 Å [MnO₆ octahedron, angles 84 to 96°]", "O1": "4 Y at 2.15 Å", "O2": "2 Mn at 1.92 Å (132° apart) and 2 Y at 2.44 Å"}, "shortest_distances_of_other_pairs_Å": {"Y–Y": 3.51, "Y–Mn": 3.51, "Mn–Mn": 3.51}, "lowest_mixture_of_other_formulas": [{"formula": "YMn2O5", "space_group": "Pbam", "share_of_atoms": 0.727, "formation_energy_eV_per_atom": -2.673, "structure_is_from": "the Materials Project"}, {"formula": "Y2O2(O2)", "space_group": "C2/m", "share_of_atoms": 0.273, "formation_energy_eV_per_atom": -3.329, "structure_is_by_analogy": true}], "energy_above_that_mixture_meV_per_atom": -54}, "measured": ["Measured at 298 K: a = 9.910 Å (Todd and Neilson, Journal of the American Chemical Society, 2019; COD 4129048). The relaxed volume is 0.1% larger. In the measured cell, the relaxed fractional coordinates put every atom within 0.01 Å of its measured place.", "The measured Weiss temperature is 41 K, from the magnetic susceptibility (Reimers et al., Physical Review B, 1991).", "Another published value of the Weiss temperature is 52.2 K, by magnetic susceptibility, on a powder (Karoblis et al., Inorganic Chemistry, 2023).", "The measured highest Raman-active phonon that isn't an LO mode is 591 cm⁻¹, by Raman scattering, on a powder (Karoblis et al., Inorganic Chemistry, 2023).", "Measured: saturation moment per atom 0.4818 μB (powder, 5 K, magnetization versus field).", "Measured: volume 11.03 Å³/atom (diffraction).", "Measured: volume 11.06 Å³/atom (298 K, diffraction)."], "notes_on_the_results": {"notes": ["Through its 8 O, Y shares edges with 6 Y and 6 Mn. Through its 6 O, Mn shares edges with 6 Y, and corners with 6 Mn (Mn–O–Mn 132°).", "The relaxed crystal is itself among the listed phases, one from the Materials Project, and the Materials Project or the COD lists a sample in its space group.", "Occupations of the d shells' natural orbitals, out of 1 for each spin, with U = 1.7 eV on Mn: Mn, majority 0.99 × 3, 0.50 × 2 and minority 0.31 × 2, 0.12 × 2, 0.09.", "The band gap runs from the top of the valence bands at X in the minority spin to the bottom of the conduction bands at Γ in the other. The least direct gap within one spin lies at Γ."]}, "run_times": {"relaxation_and_ground_state": ["r²SCAN+U single point, 5 runs (22 atoms): from 8 s (4×4×4 k-mesh, light settings) to 23 s (6×6×6 k-mesh, spin-polarised) on 4 vCPUs (AMD EPYC), summing to 79 s.", "r²SCAN+U single point, 4 runs (44 atoms, spin-polarised): from 11 s (32 k-points, light settings) to 28 s (108 k-points) on 16 vCPUs (AMD EPYC), summing to 78 s.", "r²SCAN+U relaxation, 3 runs (spin-polarised, 5 steps): from 9 s (22 atoms, 4×4×4 k-mesh) to 24 s (44 atoms, 36 k-points) on 16 vCPUs (AMD EPYC), summing to 51 s.", "r²SCAN+U single point with band energies, 2 runs (22 atoms, 6×6×6 k-mesh, spin-polarised): 8 s (bands at 20 k-points) and 9 s (bands at 5 k-points) on 16 vCPUs (AMD EPYC).", "Together these used 44 vCPU-minutes."]}}